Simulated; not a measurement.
{"formula": "La2Zr2O5S2", "space_group": "I4/mmm", "property": "band gap under pressure", "method": {"name": "r²SCAN, from cells of slightly less and more volume with the shape and atoms relaxed, at 0 K", "program": "dft", "known_error": "In our tests of r²SCAN on nine mostly stiff crystals without moments, the gap's dE/d ln V was on average 1.0 eV from the measured one and its dE/dP 7 meV per GPa, though a soft crystal's error per GPa can be many times that."}, "notes": ["The remaining notes are on the crystal's structure and ground state.", "The gap in r²SCAN is typically 20 to 30% too narrow, by our tests."], "structure": {"cell": {"a": 4.043, "c": 24.228}, "sites": [["La", "4e", 0, 0, 0.3293], ["Zr", "4e", 0, 0, 0.0806], ["O", "2a", 0, 0, 0], ["O", "8g", 0, 0.5, 0.1031], ["S", "4e", 0, 0, 0.2044]], "relaxed_in": "r²SCAN", "starting_structure": "a calculated one from the Alexandria database"}, "values": {"gap_slope_with_pressure_meV_per_GPa": -16.0, "gap_slope_with_log_volume_eV": 2.05, "least_direct_gap_slope_with_log_volume_eV": 2.03, "hydrostatic_bulk_modulus_GPa": 128}, "ground_state": {"method": "r²SCAN", "program": "dft", "energy_above_hull_meV_per_atom": 0, "band_gap_eV": 2.65, "magnetic_order": "none"}, "notes_on_the_results": {"notes": ["With 2% less and more volume (steps of 0.02 in ln V), and the shape and atoms relaxed, the pressure changes by +2.69 and −2.42 GPa, which is a bulk modulus of 128 GPa. Each 1% of volume changes a by 0.30% and c by 0.40%.", "The r²SCAN gap changes by −41 meV when squeezed and by +41 meV when stretched, so dE/d ln V is 2.05 eV and dE/dP is −16.0 meV per GPa.", "The gap stays direct, so the least direct gap has nearly the same slope."]}, "run_times": {"this_property": ["r²SCAN relaxation in a fixed cell, 7 runs (11 atoms, 243 k-points): from 7 s (1 step) to 13 s (4 steps) on 16 vCPUs (AMD EPYC), summing to 76 s.", "r²SCAN single point with band energies, 3 runs (11 atoms, 49 k-points, bands at 27 k-points): 10 to 11 s each on 4 vCPUs (AMD EPYC), summing to 32 s.", "Together these used 22 vCPU-minutes."]}}